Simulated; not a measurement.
{"formula": "Nb2MoO6", "space_group": "P2/c", "property": "shifts of the vibrations at Γ with pressure", "method": {"name": "harmonic modes at Γ, from force constants by displacements in r²SCAN+U, in cells with 2% less and more volume, with the shape and atoms relaxed, in the same magnetic order", "program": "The DFT code, with our own scripts for the modes and their slopes", "known_error": "We haven't tested a magnet's slopes against measurement, but in 14 insulators without moments, half of 62 measured slopes, all under 10 cm⁻¹ per GPa, were met within 0.4."}, "notes": ["A Grüneisen parameter is −d ln ν/d ln V, and a slope is that times the frequency over the bulk modulus, both at zero pressure and 0 K.", "Under 50 cm⁻¹ neither a Grüneisen parameter nor a slope counts as a value, since a small error in the forces can change them much.", "In our tests, two codes' Grüneisen parameters differed by up to 0.15 for lines above 170 cm⁻¹, and mostly by up to 0.4 for those from 90 to 150, and none under 90 was compared. For a line near 90 cm⁻¹ that pressure softens fast, they were −5.9 and −4.4.", "Polar modes are taken at their transverse frequencies.", "The cell's angles change too, so the axes' changes needn't add up to the volume's.", "The remaining notes are on the crystal's structure and ground state.", "The gap in r²SCAN+U may be too narrow, but a U on Mo or W can also open a gap in a crystal that is really a metal.", "r²SCAN+U can choose the wrong magnetic order, or give one to a crystal that really has none."], "caution": "The crystal's structure or ground state is in some doubt; see the notes after the results.", "structure": {"cell": {"a": 4.603, "b": 9.051, "c": 5.152, "beta": 90.23}, "sites": [["Nb", "2e", 0, 0.0673, 0.25], ["Nb", "2e", 0, 0.4071, 0.25], ["Mo", "2f", 0.5, 0.7454, 0.25], ["O", "4g", 0.229, 0.2511, 0.4075], ["O", "4g", 0.2323, 0.4279, 0.9251], ["O", "4g", 0.2465, 0.0845, 0.9141]], "relaxed_in": "r²SCAN+U (U = 2.7 eV on Mo)", "starting_structure": "a calculated one from the Alexandria database"}, "values": {"highest_mode_slope_cm-1_per_GPa": 3.6, "highest_mode_gruneisen_parameter": 0.88, "least_gruneisen_parameter_of_modes_from_50_cm-1": -0.13, "modes": [{"frequency_cm-1": 40, "symmetry": "Bg", "allowed_in": "Raman", "gruneisen_parameter": null, "slope_cm-1_per_GPa": null, "kinetic_energy_and_motion": "Nb 90%"}, {"frequency_cm-1": 80, "symmetry": "Bu", "allowed_in": "infrared", "gruneisen_parameter": 2.0, "slope_cm-1_per_GPa": 0.9, "kinetic_energy_and_motion": "Nb 91%"}, {"frequency_cm-1": 129, "symmetry": "Bg", "allowed_in": "Raman", "gruneisen_parameter": 0.0, "slope_cm-1_per_GPa": 0.0, "kinetic_energy_and_motion": "Nb 71%, O 18%"}, {"frequency_cm-1": 136, "symmetry": "Bu", "allowed_in": "infrared", "gruneisen_parameter": 0.1, "slope_cm-1_per_GPa": 0.1, "kinetic_energy_and_motion": "Nb 62%, O 38%"}, {"frequency_cm-1": 159, "symmetry": "Ag", "allowed_in": "Raman", "gruneisen_parameter": 0.8, "slope_cm-1_per_GPa": 0.7, "kinetic_energy_and_motion": "Nb 49%, Mo 44%"}, {"frequency_cm-1": 163, "symmetry": "Bg", "allowed_in": "Raman", "gruneisen_parameter": 0.8, "slope_cm-1_per_GPa": 0.8, "kinetic_energy_and_motion": "Mo 65%, Nb 26%"}, {"frequency_cm-1": 204, "symmetry": "Bu", "allowed_in": "infrared", "gruneisen_parameter": 2.19, "slope_cm-1_per_GPa": 2.5, "kinetic_energy_and_motion": "O 57%, Nb 36%"}, {"frequency_cm-1": 215, "symmetry": "Bg", "allowed_in": "Raman", "gruneisen_parameter": 1.27, "slope_cm-1_per_GPa": 1.5, "kinetic_energy_and_motion": "Mo 82%"}, {"frequency_cm-1": 221, "symmetry": "Bu", "allowed_in": "infrared", "gruneisen_parameter": 0.47, "slope_cm-1_per_GPa": 0.6, "kinetic_energy_and_motion": "O 48%, Mo 29%, Nb 22%"}, {"frequency_cm-1": 233, "symmetry": "Bu", "allowed_in": "infrared", "gruneisen_parameter": -0.13, "slope_cm-1_per_GPa": -0.2, "kinetic_energy_and_motion": "Mo 54%, O 39%"}, {"frequency_cm-1": 234, "symmetry": "Ag", "allowed_in": "Raman", "gruneisen_parameter": 1.06, "slope_cm-1_per_GPa": 1.4, "kinetic_energy_and_motion": "Mo 44%, Nb 41%"}, {"frequency_cm-1": 238, "symmetry": "Au", "allowed_in": "infrared", "gruneisen_parameter": 1.45, "slope_cm-1_per_GPa": 1.9, "kinetic_energy_and_motion": "Mo 49%, Nb 34%, O 18%"}, {"frequency_cm-1": 247, "symmetry": "Au", "allowed_in": "infrared", "gruneisen_parameter": 1.09, "slope_cm-1_per_GPa": 1.5, "kinetic_energy_and_motion": "Nb 51%, O 43%"}, {"frequency_cm-1": 254, "symmetry": "Bg", "allowed_in": "Raman", "gruneisen_parameter": -0.09, "slope_cm-1_per_GPa": -0.1, "kinetic_energy_and_motion": "O 73%, Nb 18%"}, {"frequency_cm-1": 257, "symmetry": "Ag", "allowed_in": "Raman", "gruneisen_parameter": 0.14, "slope_cm-1_per_GPa": 0.2, "kinetic_energy_and_motion": "O 77%, Nb 23%"}, {"frequency_cm-1": 260, "symmetry": "Bg", "allowed_in": "Raman", "gruneisen_parameter": 0.41, "slope_cm-1_per_GPa": 0.6, "kinetic_energy_and_motion": "O 76%, Nb 21%"}, {"frequency_cm-1": 269, "symmetry": "Bu", "allowed_in": "infrared", "gruneisen_parameter": 1.33, "slope_cm-1_per_GPa": 2.0, "kinetic_energy_and_motion": "O 49%, Mo 35%, Nb 16%"}, {"frequency_cm-1": 288, "symmetry": "Au", "allowed_in": "infrared", "gruneisen_parameter": 0.43, "slope_cm-1_per_GPa": 0.7, "kinetic_energy_and_motion": "O 74%, Nb 20%"}, {"frequency_cm-1": 300, "symmetry": "Au", "allowed_in": "infrared", "gruneisen_parameter": 1.17, "slope_cm-1_per_GPa": 2.0, "kinetic_energy_and_motion": "O 69%, Nb 18%"}, {"frequency_cm-1": 306, "symmetry": "Bu", "allowed_in": "infrared", "gruneisen_parameter": 1.38, "slope_cm-1_per_GPa": 2.4, "kinetic_energy_and_motion": "O 64%, Mo 19%, Nb 18%"}, {"frequency_cm-1": 307, "symmetry": "Bg", "allowed_in": "Raman", "gruneisen_parameter": 1.1, "slope_cm-1_per_GPa": 1.9, "kinetic_energy_and_motion": "Nb 51%, O 46%"}, {"frequency_cm-1": 319, "symmetry": "Ag", "allowed_in": "Raman", "gruneisen_parameter": 0.74, "slope_cm-1_per_GPa": 1.3, "kinetic_energy_and_motion": "Nb 66%, O 34%"}, {"frequency_cm-1": 321, "symmetry": "Bg", "allowed_in": "Raman", "gruneisen_parameter": 0.59, "slope_cm-1_per_GPa": 1.1, "kinetic_energy_and_motion": "O 57%, Nb 43%"}, {"frequency_cm-1": 349, "symmetry": "Bg", "allowed_in": "Raman", "gruneisen_parameter": 1.42, "slope_cm-1_per_GPa": 2.8, "kinetic_energy_and_motion": "O 56%, Nb 28%, Mo 15%"}, {"frequency_cm-1": 364, "symmetry": "Bu", "allowed_in": "infrared", "gruneisen_parameter": 1.56, "slope_cm-1_per_GPa": 3.2, "kinetic_energy_and_motion": "O 96%; stretches Nb–O"}, {"frequency_cm-1": 364, "symmetry": "Ag", "allowed_in": "Raman", "gruneisen_parameter": 0.91, "slope_cm-1_per_GPa": 1.9, "kinetic_energy_and_motion": "O 91%"}, {"frequency_cm-1": 379, "symmetry": "Au", "allowed_in": "infrared", "gruneisen_parameter": 0.01, "slope_cm-1_per_GPa": 0.0, "kinetic_energy_and_motion": "O 95%"}, {"frequency_cm-1": 386, "symmetry": "Bg", "allowed_in": "Raman", "gruneisen_parameter": 1.34, "slope_cm-1_per_GPa": 2.9, "kinetic_energy_and_motion": "O 87%; stretches Nb–O"}, {"frequency_cm-1": 397, "symmetry": "Ag", "allowed_in": "Raman", "gruneisen_parameter": 0.48, "slope_cm-1_per_GPa": 1.1, "kinetic_energy_and_motion": "O 98%"}, {"frequency_cm-1": 399, "symmetry": "Bu", "allowed_in": "infrared", "gruneisen_parameter": 1.34, "slope_cm-1_per_GPa": 3.0, "kinetic_energy_and_motion": "O 90%; stretches Nb–O"}, {"frequency_cm-1": 409, "symmetry": "Au", "allowed_in": "infrared", "gruneisen_parameter": 0.6, "slope_cm-1_per_GPa": 1.4, "kinetic_energy_and_motion": "O 98%; stretches Nb–O"}, {"frequency_cm-1": 409, "symmetry": "Bg", "allowed_in": "Raman", "gruneisen_parameter": 1.31, "slope_cm-1_per_GPa": 3.0, "kinetic_energy_and_motion": "O 97%; stretches Nb–O"}, {"frequency_cm-1": 423, "symmetry": "Bu", "allowed_in": "infrared", "gruneisen_parameter": 0.76, "slope_cm-1_per_GPa": 1.8, "kinetic_energy_and_motion": "O 99%; stretches Nb–O"}, {"frequency_cm-1": 452, "symmetry": "Au", "allowed_in": "infrared", "gruneisen_parameter": 1.32, "slope_cm-1_per_GPa": 3.4, "kinetic_energy_and_motion": "O 96%; stretches Nb–O"}, {"frequency_cm-1": 457, "symmetry": "Ag", "allowed_in": "Raman", "gruneisen_parameter": 1.17, "slope_cm-1_per_GPa": 3.0, "kinetic_energy_and_motion": "O 98%; stretches Nb–O"}, {"frequency_cm-1": 465, "symmetry": "Bg", "allowed_in": "Raman", "gruneisen_parameter": 0.81, "slope_cm-1_per_GPa": 2.1, "kinetic_energy_and_motion": "O 96%; stretches Nb–O"}, {"frequency_cm-1": 480, "symmetry": "Ag", "allowed_in": "Raman", "gruneisen_parameter": 1.1, "slope_cm-1_per_GPa": 3.0, "kinetic_energy_and_motion": "O 97%; stretches Nb–O"}, {"frequency_cm-1": 489, "symmetry": "Bu", "allowed_in": "infrared", "gruneisen_parameter": 1.66, "slope_cm-1_per_GPa": 4.6, "kinetic_energy_and_motion": "O 79%, Nb 21%; stretches Nb–O"}, {"frequency_cm-1": 509, "symmetry": "Ag", "allowed_in": "Raman", "gruneisen_parameter": 1.02, "slope_cm-1_per_GPa": 2.9, "kinetic_energy_and_motion": "O 94%; stretches Nb–O"}, {"frequency_cm-1": 522, "symmetry": "Au", "allowed_in": "infrared", "gruneisen_parameter": 1.7, "slope_cm-1_per_GPa": 5.0, "kinetic_energy_and_motion": "O 98%; stretches Nb–O"}, {"frequency_cm-1": 548, "symmetry": "Bu", "allowed_in": "infrared", "gruneisen_parameter": 1.32, "slope_cm-1_per_GPa": 4.1, "kinetic_energy_and_motion": "O 94%; stretches Nb–O"}, {"frequency_cm-1": 557, "symmetry": "Bg", "allowed_in": "Raman", "gruneisen_parameter": 1.19, "slope_cm-1_per_GPa": 3.7, "kinetic_energy_and_motion": "O 91%; stretches Nb–O"}, {"frequency_cm-1": 581, "symmetry": "Bg", "allowed_in": "Raman", "gruneisen_parameter": 1.39, "slope_cm-1_per_GPa": 4.5, "kinetic_energy_and_motion": "O 93%; stretches Nb–O"}, {"frequency_cm-1": 597, "symmetry": "Au", "allowed_in": "infrared", "gruneisen_parameter": 1.31, "slope_cm-1_per_GPa": 4.4, "kinetic_energy_and_motion": "O 96%; stretches Nb–O"}, {"frequency_cm-1": 602, "symmetry": "Ag", "allowed_in": "Raman", "gruneisen_parameter": 1.38, "slope_cm-1_per_GPa": 4.7, "kinetic_energy_and_motion": "O 97%; stretches Nb–O"}, {"frequency_cm-1": 611, "symmetry": "Bu", "allowed_in": "infrared", "gruneisen_parameter": 1.41, "slope_cm-1_per_GPa": 4.8, "kinetic_energy_and_motion": "O 89%; stretches Nb–O"}, {"frequency_cm-1": 624, "symmetry": "Bg", "allowed_in": "Raman", "gruneisen_parameter": 1.44, "slope_cm-1_per_GPa": 5.0, "kinetic_energy_and_motion": "O 92%; stretches Nb–O"}, {"frequency_cm-1": 664, "symmetry": "Ag", "allowed_in": "Raman", "gruneisen_parameter": 1.14, "slope_cm-1_per_GPa": 4.3, "kinetic_energy_and_motion": "O 95%; stretches Nb–O"}, {"frequency_cm-1": 678, "symmetry": "Au", "allowed_in": "infrared", "gruneisen_parameter": 1.03, "slope_cm-1_per_GPa": 3.9, "kinetic_energy_and_motion": "O 93%; stretches Nb–O"}, {"frequency_cm-1": 721, "symmetry": "Ag", "allowed_in": "Raman", "gruneisen_parameter": 0.81, "slope_cm-1_per_GPa": 3.3, "kinetic_energy_and_motion": "O 98%; stretches Nb–O"}, {"frequency_cm-1": 725, "symmetry": "Au", "allowed_in": "infrared", "gruneisen_parameter": 0.88, "slope_cm-1_per_GPa": 3.6, "kinetic_energy_and_motion": "O 96%; stretches Nb–O"}], "bulk_modulus_GPa": 178, "percent_change_of_axes_for_1_percent_of_volume": {"a": 0.64, "b": 0.17, "c": 0.19}}, "ground_state": {"method": "r²SCAN+U", "program": "dft", "energy_above_hull_meV_per_atom": 71, "magnetic_order": "antiferromagnetic", "kind_of_order_is_decided_in_this_method": false}, "notes_on_the_results": {"notes": ["A separate calculation of its harmonic spectrum, by frozen waves, found no imaginary mode at its own wavevectors.", "The remaining notes are on the crystal's structure and ground state.", "The crystal's relaxation began in space group P-31m with 9 atoms in the primitive cell, and didn't keep that symmetry.", "The lowest calculated mixture of competing phases rests on the fitted energy of Mo, with which that metal's compounds are usually off by 0.1 eV for each of its atoms, and seldom by over 0.3. Alloys and other metal-rich compounds of Mo are left out in r²SCAN+U, and one of them might lower the mixture.", "The magnetic order is undecided, since the lowest states are too close to rank with confidence.", "Against the structure on which the magnetic orders were first compared, the lowest one's relaxation strains the crystal by up to 1.0% and shifts atoms by up to 0.14 Å."]}, "run_times": {"this_property": ["r²SCAN+U relaxation in a fixed cell, 7 runs (36 atoms, 80 k-points, spin-polarised): from 46 s (2 steps) to 4.2 min (8 steps) on 16 vCPUs, summing to 13 min.", "r²SCAN+U finite-difference Γ-point phonons with their ground state, 3 runs (36 atoms, 80 k-points, spin-polarised): 11 to 43 min each on 16 vCPUs, summing to 80 min.", "Together these used 25 vCPU-hours."]}}